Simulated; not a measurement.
{"property": "capture of carriers at a defect's level", "host": "wurtzite AlN", "formula": "AlN", "space_group": "P6_3mc", "defect": "C on a site of N next to an interstitial H", "symbol": "C_N–H_i", "level": "(-1/-2)", "method": "Every value is calculated by DFT, and not measured, in our plane-wave PAW DFT code. Each is under its method's name: the screened hybrid HSE06; DD-r²SCAN, which is r²SCAN with a share of 1/ε∞ = 0.236 of unscreened exact exchange; the middle-range hybrid HISS; or plain r²SCAN, whose gap is too narrow. The cell has 160 sites, on r²SCAN's lattice, with one mean-value k-point and smooth cutoffs centred on 480 eV (HSE06 and HISS) and 510 eV (DD-r²SCAN and r²SCAN). Each charge's start came from a search of many sites, shapes and spins in r²SCAN and HSE06, on an earlier build. HSE06 relaxed those starts. To find two states that a downhill path joins, one charge's structure is then given the other charge and relaxed. Each method relaxed both states at those spins, and followed each along the line through the minima, with closed shells kept unpolarised. Lower electronic states were searched for at both minima's structures, and not at the other points. The points take a looser SCF tolerance than the default, which moved a test's energy by under 0.2 meV. Where the carrier leaves its orbital on the defect, the difference of the two curves is extended as a straight line. Levels have Kumagai and Oba's correction (Phys. Rev. B 89, 195205), and count from that method's own band edges. The ions beyond the cell are added, as a second vibration that a point charge displaces, to the relaxation energies, Huang–Rhys factors, light, barriers and cross-sections. Cross-sections follow Alkauskas, Yan and Van de Walle (Phys. Rev. B 90, 075202), on each method's anharmonic curves. All take HSE06's electron–phonon coupling with the bands within 26 meV of the edge, uncorrected for the cell's charge, and a point charge's Sommerfeld factor at HSE06's harmonic mean mass. That analysis is by our own code. There is no spin–orbit coupling, dispersion term, vibrational entropy or narrowing of the gap by vibrations.", "lab_check": {"result": "This kind missed most of the marks that were set before it was compared with measurements. Only its levels passed. The figures are HSE06's, mostly for Si, Ge and GaN, and no gate oxide or silicon nitride was checked.", "levels": "Passed in HSE06 and DD-r²SCAN, and missed in the other two. 55 of 57 were found, and missed by 0.13 eV on average (10% of the gap), and by up to 0.67. DD-r²SCAN's missed by 0.13, HISS's by 0.18 and r²SCAN's by 0.28. Differences within a host missed by 0.14 eV, which is 90% of their mean size, though those over 0.2 eV had the right sign in 93% of pairs. The only three in oxides (Ga₂O₃ and ZnO) were all about 0.4 eV too shallow (34 to 71% of their depth). HSE06's gaps of GaN and AlN are 8% too narrow, and the other hybrids' 5 to 16% too wide. Oxides' gaps may be further off.", "relaxation_energies": "Missed. 20 were too large by 0.17 eV on average (53% of the measured mean), as an offset and not a factor, and the other hybrids' were larger still. In GaN about 0.07 eV of that comes from how the measured ones are defined. Changes within a host were good to 28%, and those over 0.1 eV had the right sign in 96% of pairs. Ten phonon energies were 37% too low, largely as they leave out the ions beyond the cell.", "light": "Missed. All 16 energies were too low, by 0.45 eV on average (17%; DD-r²SCAN's missed by 12% and HISS's by 11%) and by up to 1.3 in ZnO, though changes over 0.2 eV within a host all had the right sign. Ten widths in GaN were within 11% on average, but their order was unreliable.", "cross_sections": "Missed badly. 30 of 44 got a value. The 16 that release under three times their relaxation energy were off by a median factor of 10, and by up to 10⁵. The other 14 were off by a median factor of about 6,000, and by up to 10¹⁰ or more, nearly all too low, as were all 7 at attractive centres.", "barriers": "Missed. The cross-sections' own had a value for only 11, which missed by 0.02 eV on average, or as much as their size. Of the 16 classical barriers on the curves, 8 were under 0.1 eV, and the rest were 0.12 to 2.3 eV. So a high barrier or a small cross-section here doesn't show that the real capture is slow."}, "known_error": "A random sample, of 69 levels of 25 defects, was repeated in HSE06 in a cell about twice as large, at one k-point. In gaps over 2 eV the levels moved by 0.3% of the gap on average, the relaxation energies by 1.5% of their mean and the barriers by 5% of theirs. In narrower gaps those were 1.3%, 7% and 27%, the last mostly in a few cases. Cross-sections typically moved under twofold, but at worst by over 10⁵ (in Ge). By the later, fuller set of those repeats, about one in nine distances between the minima, and one in seven Huang–Rhys factors, moved by 10% or more. Searching 26 crossings in all coordinates changed their barriers by about 20% of their mean, and lowered 5 by over 0.1 eV. In a small cell, VASP's HSE06 repeated 172 sums of the two relaxation energies to 0.3% of their mean in the wider gaps, and to 0.5% in the narrower. In one more it ended in another electronic state, and was 55% higher. A barrier that rests on an extended curve is rough. Searching 61 defects again, with three times the random moves, found a lower state at 7 of their 183 stable charges (4%).", "definitions": "Q is the mass-weighted distance along the straight line from the higher charge's minimum (x = 0) to the lower's (x = 1). A charge's relaxation energy is its energy at the other's structure above its own minimum. Its phonon energy is from the cell's curvature along Q about that minimum, and its Huang–Rhys factor counts the phonons in its relaxation. A barrier on the curves is the least classical energy at which the two states meet, with the carrier at its band's edge. Tunnelling or a crossing off the line can make a real activation energy far lower, and a repulsive centre's field adds to it. Marcus's is (released − λ)²/4λ, for the mean relaxation energy λ, where the two are within twofold. A capture is inverted if it releases more than the final charge's relaxation energy. Light's energies are vertical ones, between the level and that band's edge. They're given where they lie in the gap and both charges keep the carrier on the defect, and don't show that it glows. A width is at half height, for a Gaussian. It takes one vibration along the line for all those in the cell, and so is narrower than they would give wherever soft and stiff ones both take part. A cross-section is for direct capture by many phonons alone, into one final structure, and is the coefficient over √(3kT/m), with the density-of-states mass. It leaves out capture through excited or hydrogen-like states, other vibrations, Auger capture and light, so a real one can be far larger. The carrier is taken to be in its band, though many oxides trap holes by themselves. A host's atom between the sites, with an empty site beside it, has sometimes just swung aside by about 1 Å, with its bonds whole. A small v is a vacancy.", "notes_with_values_in_HSE06_unless_they_name_another_method": ["Some of these results are doubtful; see the notes after them."], "band_gap_eV": {"HSE06": 5.59, "DD-r²SCAN": 6.65, "HISS": 6.62, "r²SCAN": 4.91}, "level_above_valence_band_eV": {"HSE06": 3.37, "DD-r²SCAN": 3.89, "HISS": 3.8, "r²SCAN": 2.85}, "distance_between_the_minima_u½Å": {"HSE06": 1.54, "DD-r²SCAN": 1.55, "HISS": 1.55, "r²SCAN": 1.51}, "longest_move_of_an_atom_Å": {"HSE06": 0.49, "DD-r²SCAN": 0.5, "HISS": 0.52, "r²SCAN": 0.46}, "part_of_each_relaxation_energy_from_ions_beyond_the_cell_eV": 0.2, "states": [{"charge": -1, "net_spin_μB": 1, "structure_in_HSE06": "One H lies between the sites, with 1 C at 1.76 Å and 3 Al at 1.80 to 2.10 Å. One C lies on a 4-fold site of N, with 1 H at 1.76 Å and 4 Al at 1.91 to 1.96 Å. Those two atoms are 1.76 Å apart.", "relaxation_energy_eV": {"HSE06": 1.27, "DD-r²SCAN": 1.35, "HISS": 1.42, "r²SCAN": 1.15}, "phonon_energy_meV": {"HSE06": 62, "DD-r²SCAN": 65, "HISS": 66, "r²SCAN": 60}, "Huang_Rhys_factor": {"HSE06": 19.0, "DD-r²SCAN": 19.0, "HISS": 20.0, "r²SCAN": 18.0}}, {"charge": -2, "net_spin_μB": 0, "structure_in_HSE06": "One H lies between the sites, with 3 Al at 1.71 to 1.79 Å. One C lies on a 4-fold site of N, with 4 Al at 1.87 to 1.94 Å and 1 H at 2.34 Å. Those two atoms are 2.34 Å apart.", "relaxation_energy_eV": {"HSE06": 1.97, "DD-r²SCAN": 2.09, "HISS": 2.2, "r²SCAN": 1.85}, "phonon_energy_meV": {"HSE06": 84, "DD-r²SCAN": 86, "HISS": 88, "r²SCAN": 83}, "Huang_Rhys_factor": {"HSE06": 23.0, "DD-r²SCAN": 24.0, "HISS": 24.0, "r²SCAN": 22.0}}], "electron_capture": {"reaction": "C_N–H_i(-1) + e⁻ → C_N–H_i(-2)", "centre": "repulsive", "energy_released_eV": {"HSE06": 2.22, "DD-r²SCAN": 2.76, "HISS": 2.81, "r²SCAN": 2.05}, "barrier_on_the_curves_eV": {"HSE06": 0.01, "DD-r²SCAN": 0.04, "HISS": 0.03, "r²SCAN": 0.0}, "Marcus's_barrier_eV": {"HSE06": 0.06, "DD-r²SCAN": 0.16, "HISS": 0.14, "r²SCAN": 0.05}, "emitted_light_eV": {"HSE06": 0.26, "DD-r²SCAN": 0.67, "HISS": 0.61, "r²SCAN": 0.21}, "absorbed_light_that_frees_the_carrier_eV": {"HSE06": 3.49, "DD-r²SCAN": 4.11, "HISS": 4.23, "r²SCAN": 3.21}, "direct_multiphonon_cross_section_at_300_K_cm²": {"HSE06": 2.7e-17, "DD-r²SCAN": 1.3e-17, "HISS": 1.5e-17, "r²SCAN": 2.7e-17}, "its_range_among_the_hybrids_in_decades": 0.3, "in_HSE06": {"coupling_eV_per_u½Å": 0.048, "coupling_taken_at": "C_N–H_i(-2)", "Sommerfeld_factor_at_300_K": 0.0077, "coefficient_at_300_K_cm³_per_s": 5.7e-10, "cross_section_cm²": {"150 K": 6.6e-18, "450 K": 4.7e-17}, "its_activation_energy_near_300_K_eV": 0.04}}, "hole_capture": {"reaction": "C_N–H_i(-2) + h⁺ → C_N–H_i(-1)", "centre": "attractive", "energy_released_eV": {"HSE06": 3.37, "DD-r²SCAN": 3.89, "HISS": 3.8, "r²SCAN": 2.85}, "barrier_on_the_curves_eV": {"HSE06": "not found, as the level stops moving", "DD-r²SCAN": "not found, as too few points count", "HISS": "not found, as too few points count", "r²SCAN": "not found, as the level stops moving"}, "Marcus's_barrier_eV": {"HSE06": 0.48, "DD-r²SCAN": 0.68, "HISS": 0.55, "r²SCAN": 0.3}, "emitted_light_eV": {"HSE06": 2.11, "DD-r²SCAN": 2.54, "HISS": 2.39, "r²SCAN": 1.7}, "its_width_at_0_K_eV": {"HSE06": 0.62, "DD-r²SCAN": 0.64, "HISS": 0.66, "r²SCAN": 0.59}, "absorbed_light_that_frees_the_carrier_eV": {"HSE06": 5.34, "DD-r²SCAN": 5.98, "HISS": 6.0, "r²SCAN": 4.7}, "no_cross_section": "The curves give none."}, "agreement_between_methods": {"the_level_lies": {"in the gap's upper half": "HSE06, DD-r²SCAN, HISS and r²SCAN"}, "the_electron's_capture_is": {"inverted": "HSE06, DD-r²SCAN, HISS and r²SCAN"}, "the_hole's_capture_is": {"inverted": "HSE06, DD-r²SCAN, HISS and r²SCAN"}, "range_of_λ_among_the_hybrids_as_percent_of_its_mean": 11}, "atoms_in_HSE06": {"orbital_that_takes_the_carrier": "By Löwdin's projections at x = 0.4 and one k-point, which can make like atoms differ, it has 30% on H1 (mostly s), 25% on C1 (mostly p) and 5% on Al4 (mostly p), and 2% on the half of the atoms that is furthest from the defect.", "bonds_and_near_distances_that_change_most_Å_from_-1_to_-2": ["H1–C1 1.76 → 2.34", "Al6–H1 2.102 → 1.714", "Al5–H1 2.101 → 1.714", "Al1–N6 1.917 → 2.014", "N7–Al5 1.935 → 2.001", "Al6–N8 1.934 → 1.999", "Al4–C1 1.924 → 1.866"], "columns": "atom | place at x = 0, in Å from the defect's middle | move to x = 1, in Å | moments at x = 0 and 1, in μB | Bader charges likewise", "nearest_atoms": ["H1 | 0.00 -0.74 -0.48 | 0.00 -0.32 -0.37 | 0.22 0.00 | -0.37 -0.86", "C1 | 0.00 0.74 0.48 | 0.00 0.08 0.07 | 0.21 0.00 | -2.77 -3.04", "Al1 | 0.00 0.76 -1.48 | 0.00 -0.11 0.10 | 0.07 0.00 | 2.46 2.46", "Al2 | -1.59 -0.14 1.08 | 0.03 0.01 -0.01 | 0.03 0.00 | 2.45 2.45", "Al3 | 1.59 -0.14 1.08 | -0.03 0.01 -0.01 | 0.03 0.00 | 2.45 2.45", "Al4 | 0.00 2.58 1.03 | 0.00 0.03 0.04 | 0.06 0.00 | 2.45 2.45", "Al5 | 1.51 -1.86 -1.42 | -0.09 0.02 0.01 | 0.06 0.00 | 2.48 2.49", "Al6 | -1.51 -1.86 -1.42 | 0.09 0.02 0.01 | 0.06 0.00 | 2.48 2.49", "N1 | 1.60 -1.95 0.49 | 0.01 0.00 0.02 | 0.03 0.00 | -2.47 -2.48", "N2 | -1.60 -1.95 0.49 | -0.01 0.00 0.02 | 0.03 0.00 | -2.48 -2.48", "N3 | 1.60 -0.10 -2.11 | 0.03 0.01 -0.02 | 0.03 0.00 | -2.48 -2.48", "N4 | -1.60 -0.10 -2.11 | -0.03 0.01 -0.02 | 0.03 0.00 | -2.48 -2.47", "N5 | 0.00 -2.83 -2.06 | 0.00 -0.10 -0.07 | 0.03 0.00 | -2.48 -2.47", "N6 | 0.00 2.59 -2.07 | 0.00 -0.04 0.02 | 0.00 0.00 | -2.49 -2.48", "N7 | 3.09 -2.79 -2.03 | -0.02 0.00 0.01 | 0.00 0.00 | -2.48 -2.48", "N8 | -3.09 -2.79 -2.03 | 0.02 0.01 0.01 | 0.00 0.00 | -2.48 -2.48"]}, "curves_in_HSE06": {"columns": "x | Q in u½Å | the cell's energy in eV above its own minimum, of C_N–H_i(-1) | of C_N–H_i(-2). Brackets mark a point that the curve leaves out, as one charge's electrons are changing their state there or before it, and a dash one that wasn't obtained.", "points": ["-0.75 | -1.16 | 0.567 | (4.180)", "-0.36 | -0.56 | 0.140 | 3.027", "0.00 | 0.00 | 0.000 | 1.767", "0.20 | 0.31 | 0.043 | 1.164", "0.40 | 0.62 | 0.173 | 0.671", "0.60 | 0.93 | 0.386 | 0.305", "0.80 | 1.24 | 0.684 | 0.078", "1.00 | 1.54 | 1.067 | 0.000", "1.27 | 1.96 | 1.712 | 0.149", "1.54 | 2.38 | (2.469) | 0.609", "1.81 | 2.80 | – | 1.403", "2.10 | 3.24 | – | 2.590"]}, "host_crystal": {"primitive_cell_Å": ["3.1071 0.0000 0.0000", "-1.5536 2.6908 0.0000", "0.0000 0.0000 4.9789"], "supercell_matrix": [[-4, 0, 0], [1, -2, 2], [2, 5, 0]], "nearest_image_Å": 12.4, "means_over_directions_in_r²SCAN": {"optical_permittivity": 4.24, "static_permittivity": 8.23, "mean_longitudinal_optical_phonon_meV": 113}, "masses_of_one_band_and_valley_in_HSE06": {"electron": {"density_of_states": 0.3, "harmonic_mean": 0.3}, "hole": {"density_of_states": 1.6, "harmonic_mean": 0.64}}}, "notes_on_the_results": {"notes_with_values_in_HSE06_unless_they_name_another_method": ["C_N–H_i(-1) is never the lowest charge (a negative U), by at least 1.22 eV: 0 and -2 are equal at 4.47 eV from the valence band's edge.", "This C_N–H_i(-2) lies 0.13 eV above the lowest that was found at that charge, and so is metastable. The level between the two charges' lowest states is at 3.25 eV from the valence band's edge.", "In the search for starts this pair at -2 lay above its separated parts at every Fermi level, so there it isn't bound, and would last only while they can't move.", "In HSE06 and r²SCAN the level stops moving along the line before it reaches the valence band. An excited state, which an extended curve may follow, or other motions could still take it there, so this doesn't show that holes are captured slowly."]}, "run_times": ["HSE06 relaxation and search for lower electronic states in our DFT code, 4 runs (161 atoms): 20 to 23 s each on one H100.", "HSE06 in our DFT code: both charges' relaxations, the points of both curves, and the searches for lower electronic states (161 atoms): 100 s on one H100.", "HSE06 relaxation of the perfect supercell, and band edges in the primitive cell, in our DFT code (160 atoms): 16 s on one H200.", "HSE06 electron–phonon couplings with the band edges in our DFT code (161 atoms): 78 s on one H100.", "DD-r²SCAN in our DFT code: both charges' relaxations, the points of both curves, and the searches for lower electronic states (161 atoms): 147 s on one H100.", "DD-r²SCAN relaxation of the perfect supercell, and band edges in the primitive cell, in our DFT code (160 atoms): 17 s on one H200.", "HISS in our DFT code: both charges' relaxations, the points of both curves, and the searches for lower electronic states (161 atoms): 225 s on one H100.", "HISS relaxation of the perfect supercell, and band edges in the primitive cell, in our DFT code (160 atoms): 34 s on one H200.", "r²SCAN in our DFT code: both charges' relaxations, the points of both curves, and the searches for lower electronic states (161 atoms): 398 s on 32 vCPUs (AMD EPYC 9755).", "r²SCAN relaxation of the perfect supercell, and band edges in the primitive cell, in our DFT code (160 atoms): 12 s on one H200."]}